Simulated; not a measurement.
{"material": "Fm-3m LaTe(100) on Fm-3m LaS(100)", "family": "joints between two conductors", "design": {"substrate": "LaS", "film": "LaTe", "fit": 1}, "method": "One abrupt interface between two stoichiometric slabs in vacuum, at 0 K, with the film strained to the substrate. Each crystal was relaxed beforehand in r²SCAN+rVV10 in VASP. The learned potential PET-MAD ranked its faces and endings, and with D3 chose the arrangement, and but for a ferromagnet set the film's thinning and inner displacements and each slab's far face, which DFT holds as they are. r²SCAN+rVV10 in our DFT code (PAW, 480 eV, dipole correction) relaxed up to 6 Å on each side of the interface, and the same atoms of each slab alone, for up to three pairs of endings. The values are those of the pair with the highest work of separation less what its two cuts cost in the potential.", "check_against_measurements": {"summary": "The works were compared with published values for 30 pairs. The 6 pairs of solid elements, whose values rest on estimated surface energies, were 0.27 J/m² off (root mean square), but the 24 of a metal on a carbide, nitride or boride, mostly measured as liquid drops and then raised by 28% (the median by which the solid metals' calculated surface energies exceed their liquids' measured surface tensions), were 1.3 J/m² too high on average, and their differences hardly beat predicting none (1.15 against 1.26 J/m²). The work functions of 41 faces, nearly all of elements, were 0.31 eV off, and 0.11 eV too low on average. Works between other compounds, and the distance, are unchecked. About a fifth of the library was added after this comparison: most of its magnets, ordered alloys and semimetals, every crystal of over 24 atoms, and those with Pr, Nd or a noble gas.", "properties": {"work of separation": {"bar": "missed, with an error in a change of 1.18 J/m², against a bar of 0.45 and 1.44 for predicting no change", "least_change_taken_as_resolved": "1.45 J/m²"}, "contact potential": {"bar": "missed, with an error in a change of 0.41 eV, against a bar of 0.30 and 0.82 for predicting no change", "least_change_taken_as_resolved": "0.45 eV"}}}, "warnings": ["Nothing tests whether the two crystals would react, or whether this interface could be grown. Other faces, endings or oxygen contents can give very different values."], "substrate": {"formula": "LaS", "space_group": "Fm-3m", "lattice_lengths_A": [5.866, 5.866, 5.866], "face": "(100)", "cells_in_the_ending": 1, "outer_planes_before_relaxing": "LaS, LaS at 2.9 Å", "bare_work_function_eV": 2.02}, "film": {"formula": "LaTe", "space_group": "Fm-3m", "lattice_lengths_A": [6.466, 6.466, 6.466], "face": "(100)", "cells_in_the_ending": 1, "outer_planes_before_relaxing": "LaTe, LaTe at 3.2 Å", "bare_work_function_eV": 2.79}, "fit": "4 cells of LaTe(100) on 5 of LaS(100), with [01-1] along [01-3], in 86.0 Å² and 72 atoms; the film is strained by +1.4% and +1.4% in the plane and −0.1% along its normal", "values": {"work_of_separation_J_per_m2": 0.76, "shortest_distance_across_A": 3.2, "contact_potential_eV": 0.77}, "standard_errors": {}, "definitions": {"work_of_separation_J_per_m2": "The energy to part the interface into two relaxed slabs, with the film still strained.", "shortest_distance_across_A": "The shortest distance between an atom of the substrate and one of the film.", "contact_potential_eV": "The film's work function less the substrate's, on the bare faces that join."}, "search": ["the learned potential PET-MAD, with D3's dispersion, relaxed 32 placings, and has a work of separation of 0.63 J/m² for this one", "LaS ends, before relaxing and in one cell of its face, in LaS, LaS at 2.9 Å", "LaTe ends, before relaxing and in one cell of its face, in LaTe, LaTe at 3.2 Å"], "other_endings": [], "bonding": "shortest distance across 3.20 Å (Te–La, the film's atom first); contacts within 1.17 times their covalent radii and 0.7 Å of both atoms' shortest: Te–La 5.8 per nm² at 3.20–3.72 Å, La–S 4.7 per nm² at 3.24–3.60 Å, La–La 4.7 per nm² at 3.68–3.72 Å", "structure": {"cell_A": [[4.148, 8.295, 0.0], [-8.295, 4.148, 0.0], [0.0, 0.0, 35.84]], "symbols": "La S La S La S La S La S La S La S La S La S La S La S La S La S La S La S La S La S La S La S La S La Te La Te La Te La Te La Te La Te La Te La Te La Te La Te La Te La Te La Te La Te La Te La Te", "substrate_atoms": 40, "positions_from_the_learned_potential_A": [[-2.08, 6.23, 7.2], [-4.15, 4.15, 6.95], [-4.15, 4.15, 10.0], [-2.08, 6.23, 10.01], [-2.08, 6.22, 12.83], [-4.15, 4.13, 12.95], [-4.08, 4.01, 15.84], [-2.09, 6.18, 15.61], [-2.08, 10.38, 7.2], [-4.15, 8.3, 6.95], [-4.15, 8.3, 10.0], [-2.08, 10.37, 10.01], [-2.09, 10.35, 12.95], [-4.16, 8.3, 12.97], [-4.22, 8.2, 15.9], [-2.2, 10.31, 16.0], [-6.22, 6.23, 7.2], [-0.0, 0.01, 6.95], [-0.0, 0.0, 10.0], [-6.22, 6.23, 10.01], [-6.21, 6.21, 12.93], [-8.29, 4.15, 12.98], [-8.28, 4.16, 15.94], [-6.15, 6.1, 15.92], [2.07, 6.23, 7.2], [-0.0, 4.15, 6.95], [-0.0, 4.15, 10.0], [2.07, 6.23, 10.01], [2.07, 6.24, 12.94], [0.01, 4.15, 12.95], [0.11, 4.24, 15.82], [2.03, 6.36, 15.94], [-2.08, 2.08, 7.2], [-0.0, 8.3, 6.95], [-0.0, 8.3, 10.0], [-2.08, 2.08, 10.01], [-2.06, 2.08, 12.91], [-0.0, 8.3, 12.98], [-0.11, 8.35, 15.9], [-1.94, 2.11, 15.84], [-3.91, 2.39, 28.49], [-2.87, 9.65, 28.89], [-2.87, 9.66, 25.57], [-3.91, 2.4, 25.43], [-3.94, 2.44, 22.2], [-2.85, 9.54, 22.33], [-2.81, 9.71, 19.15], [-3.9, 2.28, 18.94], [-1.83, 6.54, 28.49], [-4.94, 5.5, 28.89], [-4.95, 5.51, 25.57], [-1.83, 6.55, 25.43], [-1.81, 6.42, 22.22], [-4.97, 5.53, 22.37], [-4.98, 5.43, 19.25], [-1.81, 6.55, 19.01], [-8.05, 4.47, 28.49], [1.28, 7.58, 28.89], [1.27, 7.58, 25.57], [-8.06, 4.47, 25.43], [-8.04, 4.33, 22.28], [1.25, 7.61, 22.35], [1.37, 7.27, 19.21], [-8.11, 4.45, 19.13], [-5.98, 8.61, 28.49], [-0.79, 3.43, 28.89], [-0.8, 3.44, 25.57], [-5.98, 8.62, 25.43], [-6.0, 8.65, 22.19], [-0.76, 3.33, 22.41], [-0.95, 3.37, 19.33], [-5.97, 8.42, 18.94]], "relaxed_positions_A": [[-2.08, 6.23, 7.2], [-4.15, 4.15, 6.95], [-4.15, 4.15, 10.0], [-2.08, 6.23, 10.01], [-2.08, 6.23, 12.86], [-4.15, 4.16, 12.94], [-4.1, 4.01, 15.86], [-2.08, 6.21, 15.65], [-2.08, 10.38, 7.2], [-4.15, 8.3, 6.95], [-4.15, 8.3, 10.0], [-2.08, 10.37, 10.01], [-2.07, 10.36, 13.0], [-4.14, 8.31, 12.94], [-4.26, 8.26, 15.87], [-2.2, 10.32, 15.99], [-6.22, 6.23, 7.2], [-0.0, 0.01, 6.95], [0.0, 0.0, 10.0], [-6.22, 6.23, 10.01], [-6.2, 6.24, 12.98], [-8.29, 4.16, 12.97], [-8.28, 4.17, 15.94], [-6.15, 6.11, 15.96], [2.07, 6.23, 7.2], [-0.0, 4.15, 6.95], [0.0, 4.15, 10.0], [2.07, 6.23, 10.01], [2.07, 6.23, 12.99], [-0.0, 4.15, 12.94], [0.14, 4.23, 15.85], [2.03, 6.38, 15.95], [-2.08, 2.08, 7.2], [-0.0, 8.3, 6.95], [0.0, 8.3, 10.0], [-2.08, 2.08, 10.01], [-2.07, 2.09, 12.96], [0.01, 8.3, 12.95], [-0.09, 8.39, 15.87], [-1.94, 2.13, 15.9], [-3.97, 2.28, 28.49], [-2.93, 9.54, 28.88], [-2.94, 9.55, 25.57], [-3.97, 2.29, 25.43], [-3.99, 2.29, 22.2], [-2.96, 9.52, 22.29], [-2.88, 9.59, 19.07], [-4.0, 2.22, 18.92], [-1.9, 6.43, 28.49], [-5.01, 5.39, 28.88], [-5.01, 5.4, 25.57], [-1.9, 6.44, 25.43], [-1.9, 6.41, 22.24], [-5.02, 5.39, 22.31], [-5.09, 5.41, 19.13], [-1.93, 6.43, 19.04], [-8.12, 4.35, 28.49], [1.21, 7.46, 28.88], [1.21, 7.47, 25.57], [-8.12, 4.36, 25.43], [-8.13, 4.34, 22.32], [1.19, 7.48, 22.31], [1.25, 7.26, 19.12], [-8.18, 4.34, 19.14], [-6.05, 8.5, 28.49], [-0.86, 3.32, 28.88], [-0.86, 3.32, 25.57], [-6.05, 8.51, 25.43], [-6.07, 8.5, 22.2], [-0.87, 3.31, 22.34], [-1.02, 3.26, 19.2], [-6.08, 8.41, 18.92]], "largest_force_eV_per_A": 0.064}, "run_times": ["structure search with the learned potential PET-MAD and D3 (72 atoms): 123 s on 16 vCPUs (AMD EPYC).", "r²SCAN+rVV10 relaxation of a slab in our DFT code, 3 runs (32 to 72 atoms): 26 to 204 s each on 16 vCPUs (AMD EPYC).", "r²SCAN+rVV10 single point of a slab in our DFT code, 3 runs (32 to 72 atoms): 27 to 145 s each on 16 vCPUs (AMD EPYC)."]}